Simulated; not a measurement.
{"formula": "CsClO4", "space_group": "F-43m", "property": "Raman spectrum", "method": {"name": "harmonic modes at Γ, from force constants, Born charges and Raman tensors by perturbation theory in r²SCAN, with Placzek's formula for a powder's areas at 532 nm and 300 K, off resonance", "program": "The DFT code, with our own scripts for the modes, their symmetries and their areas", "known_error": "In our tests on 40 insulators, half of 110 measured Raman lines were met within 1.4%, and nine in ten within 7%; the line of largest area was the one that is measured strongest in 8 of 10 crystals (whose spectra we took from memory), and no efficiency was set against a measured one."}, "notes": ["Strongest means of largest area. Widths aren't calculated, and a narrow line may stand taller.", "Only a few kinds of bond are examined in naming a mode's motion, so it may also stretch others.", "Stability away from Γ wasn't calculated.", "The remaining notes are on the crystal's structure and ground state.", "A real form can lie above another if it is made at high pressure or temperature. DFT can also misrank two forms, as r²SCAN puts rutile above anatase, and hcp Co above bcc.", "The gap in r²SCAN is typically 20 to 30% too narrow, by our tests."], "caution": "The crystal's structure or ground state is in some doubt; see the notes after the results.", "structure": {"cell": {"a": 7.895}, "sites": [["Cs", "4a", 0, 0, 0], ["Cl", "4b", 0.5, 0.5, 0.5], ["O", "16e", 0.3939, 0.3939, 0.3939]], "relaxed_in": "r²SCAN", "starting_structure": "a calculated one from the Materials Project"}, "values": {"lines_allowed_by_symmetry": 5, "strongest_line_cm-1": 941, "strongest_line_percent_of_area": 59, "strongest_line_efficiency_1e-9_per_cm_per_sr": 77, "total_efficiency_1e-9_per_cm_per_sr": 130, "lines": [{"frequency_cm-1": 75, "symmetry": "T2", "area_percent_of_strongest": "<1", "kinetic_energy_and_motion": "Cs 43%, O 37%, Cl 20%; shifts ClO₄ groups"}, {"frequency_cm-1": 458, "symmetry": "E", "area_percent_of_strongest": 37, "kinetic_energy_and_motion": "O 100%; bends ClO₄ groups"}, {"frequency_cm-1": 620, "symmetry": "T2", "area_percent_of_strongest": 21, "kinetic_energy_and_motion": "O 79%, Cl 21%; bends ClO₄ groups"}, {"frequency_cm-1": 941, "symmetry": "A1", "area_percent_of_strongest": 100, "kinetic_energy_and_motion": "O 100%; stretches Cl–O symmetrically"}, {"frequency_cm-1": 1101, "symmetry": "T2", "area_percent_of_strongest": 10, "kinetic_energy_and_motion": "O 56%, Cl 44%; stretches Cl–O antisymmetrically"}], "optical_modes_by_where_symmetry_allows_them": {"Raman": "A1 + E", "Raman and infrared": "3T2", "neither Raman nor infrared": "T1"}, "mean_electronic_permittivity": 2.11}, "ground_state": {"method": "r²SCAN", "program": "dft", "energy_above_hull_meV_per_atom": 32, "magnetic_order": "none"}, "notes_on_the_results": {"notes": ["In the vibration at 941 cm⁻¹, with the largest move of an atom taken as 0.1 Å, the first-order changes of length include +0.10 Å for Cl–O (1.45 Å long) and −0.02 Å for Cs–O (3.33 Å long).", "Polar modes are given at their transverse frequencies, with only the Raman area that is scattered within about 15 cm⁻¹ of those. Their longitudinal and oblique waves scatter at other frequencies, up to 1152 cm⁻¹, and are left out of the lines, the total and the shares.", "The remaining notes are on the crystal's structure and ground state.", "Another structure of this formula, one from the Materials Project in space group Pnma, lies 15 meV per atom below the crystal."]}, "run_times": {"this_property": ["r²SCAN DFPT Γ-point phonons, permittivity and Born charges with their ground state (6 atoms, 4×4×4 k-mesh, further k-points of its own for the field's response): 28 s on 4 vCPUs (Intel Xeon).", "r²SCAN DFPT Raman tensors and χ⁽²⁾ with their ground state (6 atoms, 3×3×3 k-mesh, 4×4×4 k-mesh for the density and further k-points of its own for the field's response): 14 s on 16 vCPUs (Intel Xeon).", "Together these used 5.6 vCPU-minutes."]}}